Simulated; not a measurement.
{"formula": "Mg2CoTa2O8", "space_group": "C2/c", "property": "effective masses", "method": {"name": "r²SCAN+U without spin–orbit coupling or phonons, as the bare bands' conductivity masses, averaged over each edge's carriers at 300 K", "program": "The DFT code and BoltzTraP2 26.3.1"}, "notes": ["A carrier's mass is the harmonic mean over directions.", "The distance to the next band is the least at one k-point, among the states within 0.1 eV of the edge.", "A density-of-states mass is that of one band with both spins which would hold as many carriers.", "The moments are held in their order, which a real crystal may have lost at 300 K. Another order, even of nearly the same energy, can halve or double a heavy mass.", "Values are capped at 50 mₑ. A heavier mass is only rough, and the interpolation's noise can make it far too light.", "These masses can depend strongly on the U, and with the same U two codes differed by a quarter in one of our tests. Real carriers in such a crystal may hop as small polarons, which are left out.", "Coordinates of k are in the reciprocal axes of the conventional cell.", "The remaining notes are on the crystal's structure and ground state.", "In our tests on oxides, the gap in r²SCAN with a U missed measured ones by 0.5 eV on average, and was about as often too wide as too narrow.", "r²SCAN+U can choose the wrong magnetic order, or give one to a crystal that really has none."], "caution": "Some of these results are doubtful; see the notes after them.", "values": {"electron_mass_mₑ": 8.9, "electron_masses_by_direction_mₑ": {"at 14° from the normal to the ab plane": 5.7, "at 14° from a": 10, "along b": 15}, "electron_density_of_states_mass_mₑ": 6.7, "effective_density_of_conduction_states_at_300_K_per_cm3": 4.3e+20, "conduction_bottom_at": "near k = (0.19, 0.01, −0.42)", "distance_to_the_next_conduction_band_of_its_spin_eV": 0.0, "distance_to_the_conduction_bottom_of_the_other_spin_eV": 0.49, "hole_mass_mₑ": 6.6, "hole_masses_by_direction_mₑ": {"at 2° from c": 4.3, "along b": 4.8, "at 2° from the normal to the bc plane": "over 50"}, "hole_density_of_states_mass_mₑ": 3.8, "effective_density_of_valence_states_at_300_K_per_cm3": 1.8e+20, "valence_top_at": "Γ", "distance_to_the_next_valence_band_of_its_spin_eV": 0.11, "distance_to_the_valence_top_of_the_other_spin_eV": 0.34}, "structure": {"cell": {"a": 18.88, "b": 5.942, "c": 5.146, "beta": 89.99}, "sites": [["Mg", "8f", 0.228, 0.1421, 0.2459], ["Co", "4e", 0, 0.1453, 0.25], ["Ta", "8f", 0.1154, 0.3344, 0.7444], ["O", "8f", 0.0585, 0.1251, 0.5884], ["O", "8f", 0.0705, 0.3895, 0.0805], ["O", "8f", 0.1864, 0.3968, 0.4558], ["O", "8f", 0.1909, 0.1456, 0.8823]], "relaxed_in": "r²SCAN+U (U = 2.3 eV on Co)", "starting_structure": "a calculated one from the Materials Project"}, "ground_state": {"method": "r²SCAN+U", "program": "dft", "energy_above_hull_meV_per_atom": 17, "magnetic_order": "ferromagnetic", "kind_of_order_is_decided_in_this_method": false}, "notes_on_the_results": {"notes": ["Holes, whose edge lies at Γ: 4.30 mₑ at 2° from c, 4.75 along b and 77 at 2° from the normal to the bc plane, with a harmonic mean of 6.58. Their density-of-states mass, that of one band with both spins which would hold as many carriers as all their valleys do, is 3.78 mₑ. At the edge's own wavevector, the next band of its spin lies 0.23 eV lower. Among the states within 0.1 eV of the edge, that vertical distance falls to about 0.11 eV. The other spin's edge lies about 0.34 eV lower.", "The remaining notes are on the crystal's structure and ground state.", "The magnetic order is undecided, since the lowest states are too close to rank with confidence.", "The gap depends on the order: in r²SCAN+U and on the same k-points, another state, with opposed spins and no net moment, has a gap that is 0.10 eV wider."], "on_the_method": {"known_error": "We have no test on magnets or on bands as narrow as its electrons' and holes', whose masses depend strongly on the functional and the U, and whose real carriers often hop as small polarons."}}, "run_times": {"this_property": ["r²SCAN+U single point with band energies, 6 runs (26 atoms, 160 k-points, spin-polarised): from 23 s (bands at 1 k-point) to 99 s (bands at 320 k-points) on 16 vCPUs (AMD EPYC), summing to 6.1 min.", "BoltzTraP2, band interpolation and Boltzmann transport (26 atoms, 13 bands, 349 irreducible k-points): 9 s on 4 vCPUs (AMD EPYC).", "Together these used 98 vCPU-minutes."]}}